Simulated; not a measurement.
{"series": "on several surfaces: InMe₂(dmp) binds at X–H and loses Me as CH₄", "what_changes": "the surface", "about": "These values are gathered from the members' own records, and the series may have further members that aren't given here. A pair of members is compared in the methods that have both. The methods disagree on it if two put it in opposite orders, each by more than any stated margin, and it's otherwise too close to tell if one is within that margin. Signs are counted likewise. A percentage is null where the mean size is within the margin. Agreement between methods doesn't show that they're right.", "quantities": [{"quantity": "the barrier from the lowest earlier minimum on the surface to the saddle, in eV", "methods_and_checks": [{"for": ["Si(100)-(2×1), with one H on each dimer atom"], "about": "Plane-wave PAW DFT on slabs in VASP 6.6.1, with no zero-point terms. A learned potential proposed the structures, r²SCAN+rVV10 converged them, and any other method is a single point on those. This sort of step hasn't been checked against measurements. Where 17 of our saddles' energies from the gas were set against experiments, mostly for small molecules on silicon and metals, r²SCAN+rVV10 was off by 0.38 eV on average (70% of their mean size), and too low in 16. On the same structures the error was 0.30 eV (55%) in rev-vdW-DF2, 0.28 eV (51%) in RPBE. These checks, and any counts of repeated searches, are from calculations in our DFT code, another code. On our DFT code's structures for 81 cases, VASP's barriers and energies differed from that code's by a mean 0.016 eV in r²SCAN+rVV10 (1.4% of their mean size), by 0.009 eV or less in HSE06-D3(BJ) and RPBE (under 1%), and by 0.031 eV in rev-vdW-DF2 (3%). In the 38 quickest of 64 cases that were repeated whole, r²SCAN+rVV10's values differed by a median 0.013 eV (1%). But three of those searches ended with another path or site, and had values up to fourfold, or 1.5 eV, apart. RPBE has no dispersion term, so can put a state that dispersion binds, as it does a large adsorbed molecule, far too high. The methods' agreement is therefore also counted without it. A value “on a cluster” is a hybrid's on the slab, corrected to the named method on a cluster that is cut from it, and so isn't independent of that hybrid's."}, {"for": ["amorphous InGaZnO₄ with 6.9 OH per nm²", "hydroxylated α-Al₂O₃(0001), with 15.3 bridging OH per nm²"], "about": "Plane-wave PAW DFT on slabs in VASP 6.6.1, with no zero-point terms. A learned potential proposed the structures, r²SCAN+rVV10 converged them, and any other method is a single point on those. This sort of step missed our check against measurements. Against 4 measured apparent activation energies, of silanes with silica's OH and of water with Al–CH₃, with zero-point terms added, r²SCAN+rVV10 was off by 0.27 eV on average (31% of their mean size), and too low in 2. On the same structures the error was 0.26 eV (30%) in HSE06-D3(BJ), 0.28 eV (33%) in rev-vdW-DF2, 0.48 eV (56%) in RPBE. Of 5 differences over 0.3 eV between those cases, r²SCAN+rVV10 had the right sign in 3, and was off by 0.45 eV (55%) on average. One reference was measured in supercritical CO₂, and one is our slope through two measured rates. No barrier of a metal precursor, or on a nitride, was checked. As a rough test of energies, one molecule's ligand exchanges in r²SCAN+rVV10 released this share of a whole cycle's measured heat, which includes the film's condensation: 72% for Al₂O₃. These checks, and any counts of repeated searches, are from calculations in our DFT code, another code. On our DFT code's structures for 81 cases, VASP's barriers and energies differed from that code's by a mean 0.016 eV in r²SCAN+rVV10 (1.4% of their mean size), by 0.009 eV or less in HSE06-D3(BJ) and RPBE (under 1%), and by 0.031 eV in rev-vdW-DF2 (3%). In the 38 quickest of 64 cases that were repeated whole, r²SCAN+rVV10's values differed by a median 0.013 eV (1%). But three of those searches ended with another path or site, and had values up to fourfold, or 1.5 eV, apart. RPBE has no dispersion term, so can put a state that dispersion binds, as it does a large adsorbed molecule, far too high. The methods' agreement is therefore also counted without it."}, {"for": ["α-cristobalite SiO₂(101) with 4.9 single silanols per nm²"], "about": "Plane-wave PAW DFT on slabs in VASP 6.6.1, with no zero-point terms. A learned potential proposed the structures, r²SCAN+rVV10 converged them, and any other method is a single point on those. This sort of step missed our check against measurements. Against 4 measured apparent activation energies, of silanes with silica's OH and of water with Al–CH₃, with zero-point terms added, r²SCAN+rVV10 was off by 0.27 eV on average (31% of their mean size), and too low in 2. On the same structures the error was 0.26 eV (30%) in HSE06-D3(BJ), 0.28 eV (33%) in rev-vdW-DF2, 0.48 eV (56%) in RPBE. Of 5 differences over 0.3 eV between those cases, r²SCAN+rVV10 had the right sign in 3, and was off by 0.45 eV (55%) on average. One reference was measured in supercritical CO₂, and one is our slope through two measured rates. No barrier of a metal precursor, or on a nitride, was checked. As a rough test of energies, one molecule's ligand exchanges in r²SCAN+rVV10 released this share of a whole cycle's measured heat, which includes the film's condensation: 72% for Al₂O₃. These checks, and any counts of repeated searches, are from calculations in our DFT code, another code. On our DFT code's structures for 81 cases, VASP's barriers and energies differed from that code's by a mean 0.016 eV in r²SCAN+rVV10 (1.4% of their mean size), by 0.009 eV or less in HSE06-D3(BJ) and RPBE (under 1%), and by 0.031 eV in rev-vdW-DF2 (3%). In the 38 quickest of 64 cases that were repeated whole, r²SCAN+rVV10's values differed by a median 0.013 eV (1%). But three of those searches ended with another path or site, and had values up to fourfold, or 1.5 eV, apart. RPBE has no dispersion term, so can put a state that dispersion binds, as it does a large adsorbed molecule, far too high. The methods' agreement is therefore also counted without it. A value “on a cluster” is a hybrid's on the slab, corrected to the named method on a cluster that is cut from it, and so isn't independent of that hybrid's."}], "members": [{"member": "Si(100)-(2×1), with one H on each dimer atom", "note": "Its own record lists a doubt.", "r²SCAN+rVV10": 1.23, "HSE06-D3(BJ)": 1.29, "rev-vdW-DF2": 1.18, "RPBE": 1.35, "ωB97M-V on a cluster": 1.58}, {"member": "amorphous InGaZnO₄ with 6.9 OH per nm²", "note": "It lies at whichever site of one amorphous patch its own search chose, so a difference from another member can be that of their sites.", "r²SCAN+rVV10": 0.7, "HSE06-D3(BJ)": 0.91, "rev-vdW-DF2": 0.6, "RPBE": 0.51}, {"member": "hydroxylated α-Al₂O₃(0001), with 15.3 bridging OH per nm²", "r²SCAN+rVV10": 0.99, "HSE06-D3(BJ)": 1.1, "rev-vdW-DF2": 0.99, "RPBE": 1.46}, {"member": "α-cristobalite SiO₂(101) with 4.9 single silanols per nm²", "note": "Its own record lists a doubt.", "r²SCAN+rVV10": 0.65, "HSE06-D3(BJ)": 0.74, "rev-vdW-DF2": 0.55, "RPBE": 0.75, "ωB97M-V on a cluster": 0.85}], "agreement": {"margin": 0.03, "all methods but RPBE and ωB97M-V on a cluster": {"on_each_member's_sign": {"agree": 4, "disagree": 0}, "on_each_pair's_order": {"agree": 6, "disagree": 0}}, "all methods": {"on_each_member's_sign": {"agree": 4, "disagree": 0}, "on_each_pair's_order": {"agree": 4, "disagree": 2}}, "HSE06-D3(BJ) against r²SCAN+rVV10": {"on_each_member's_sign": {"agree": 4, "disagree": 0}, "on_each_pair's_order": {"agree": 6, "disagree": 0}, "mean_difference": 0.118, "mean_absolute_difference_as_percent_of_the_mean_size": 13.2, "mean_absolute_difference_in_changes_between_members_as_percent_of_their_mean_size": 23.2}, "rev-vdW-DF2 against r²SCAN+rVV10": {"on_each_member's_sign": {"agree": 4, "disagree": 0}, "on_each_pair's_order": {"agree": 6, "disagree": 0}, "mean_difference": -0.0625, "mean_absolute_difference_as_percent_of_the_mean_size": 7.0, "mean_absolute_difference_in_changes_between_members_as_percent_of_their_mean_size": 17.2}, "RPBE against r²SCAN+rVV10": {"on_each_member's_sign": {"agree": 4, "disagree": 0}, "on_each_pair's_order": {"agree": 4, "disagree": 2}, "mean_difference": 0.125, "mean_absolute_difference_as_percent_of_the_mean_size": 24.6, "mean_absolute_difference_in_changes_between_members_as_percent_of_their_mean_size": 98.5}, "ωB97M-V on a cluster against r²SCAN+rVV10": {"on_each_member's_sign": {"agree": 2, "disagree": 0}, "on_each_pair's_order": {"agree": 1, "disagree": 0}, "mean_difference": 0.275, "mean_absolute_difference_as_percent_of_the_mean_size": 29.3, "mean_absolute_difference_in_changes_between_members_as_percent_of_their_mean_size": 25.9}}}, {"quantity": "the largest rise on the whole way from the reactants to the products, any desorption included, in eV", "methods_and_checks": [{"for": ["Si(100)-(2×1), with one H on each dimer atom"], "about": "Plane-wave PAW DFT on slabs in VASP 6.6.1, with no zero-point terms. A learned potential proposed the structures, r²SCAN+rVV10 converged them, and any other method is a single point on those. This sort of step hasn't been checked against measurements. Where 17 of our saddles' energies from the gas were set against experiments, mostly for small molecules on silicon and metals, r²SCAN+rVV10 was off by 0.38 eV on average (70% of their mean size), and too low in 16. On the same structures the error was 0.30 eV (55%) in rev-vdW-DF2, 0.28 eV (51%) in RPBE. These checks, and any counts of repeated searches, are from calculations in our DFT code, another code. On our DFT code's structures for 81 cases, VASP's barriers and energies differed from that code's by a mean 0.016 eV in r²SCAN+rVV10 (1.4% of their mean size), by 0.009 eV or less in HSE06-D3(BJ) and RPBE (under 1%), and by 0.031 eV in rev-vdW-DF2 (3%). In the 38 quickest of 64 cases that were repeated whole, r²SCAN+rVV10's values differed by a median 0.013 eV (1%). But three of those searches ended with another path or site, and had values up to fourfold, or 1.5 eV, apart. RPBE has no dispersion term, so can put a state that dispersion binds, as it does a large adsorbed molecule, far too high. The methods' agreement is therefore also counted without it. A value “on a cluster” is a hybrid's on the slab, corrected to the named method on a cluster that is cut from it, and so isn't independent of that hybrid's."}, {"for": ["amorphous InGaZnO₄ with 6.9 OH per nm²", "hydroxylated α-Al₂O₃(0001), with 15.3 bridging OH per nm²"], "about": "Plane-wave PAW DFT on slabs in VASP 6.6.1, with no zero-point terms. A learned potential proposed the structures, r²SCAN+rVV10 converged them, and any other method is a single point on those. This sort of step missed our check against measurements. Against 4 measured apparent activation energies, of silanes with silica's OH and of water with Al–CH₃, with zero-point terms added, r²SCAN+rVV10 was off by 0.27 eV on average (31% of their mean size), and too low in 2. On the same structures the error was 0.26 eV (30%) in HSE06-D3(BJ), 0.28 eV (33%) in rev-vdW-DF2, 0.48 eV (56%) in RPBE. Of 5 differences over 0.3 eV between those cases, r²SCAN+rVV10 had the right sign in 3, and was off by 0.45 eV (55%) on average. One reference was measured in supercritical CO₂, and one is our slope through two measured rates. No barrier of a metal precursor, or on a nitride, was checked. As a rough test of energies, one molecule's ligand exchanges in r²SCAN+rVV10 released this share of a whole cycle's measured heat, which includes the film's condensation: 72% for Al₂O₃. These checks, and any counts of repeated searches, are from calculations in our DFT code, another code. On our DFT code's structures for 81 cases, VASP's barriers and energies differed from that code's by a mean 0.016 eV in r²SCAN+rVV10 (1.4% of their mean size), by 0.009 eV or less in HSE06-D3(BJ) and RPBE (under 1%), and by 0.031 eV in rev-vdW-DF2 (3%). In the 38 quickest of 64 cases that were repeated whole, r²SCAN+rVV10's values differed by a median 0.013 eV (1%). But three of those searches ended with another path or site, and had values up to fourfold, or 1.5 eV, apart. RPBE has no dispersion term, so can put a state that dispersion binds, as it does a large adsorbed molecule, far too high. The methods' agreement is therefore also counted without it."}, {"for": ["α-cristobalite SiO₂(101) with 4.9 single silanols per nm²"], "about": "Plane-wave PAW DFT on slabs in VASP 6.6.1, with no zero-point terms. A learned potential proposed the structures, r²SCAN+rVV10 converged them, and any other method is a single point on those. This sort of step missed our check against measurements. Against 4 measured apparent activation energies, of silanes with silica's OH and of water with Al–CH₃, with zero-point terms added, r²SCAN+rVV10 was off by 0.27 eV on average (31% of their mean size), and too low in 2. On the same structures the error was 0.26 eV (30%) in HSE06-D3(BJ), 0.28 eV (33%) in rev-vdW-DF2, 0.48 eV (56%) in RPBE. Of 5 differences over 0.3 eV between those cases, r²SCAN+rVV10 had the right sign in 3, and was off by 0.45 eV (55%) on average. One reference was measured in supercritical CO₂, and one is our slope through two measured rates. No barrier of a metal precursor, or on a nitride, was checked. As a rough test of energies, one molecule's ligand exchanges in r²SCAN+rVV10 released this share of a whole cycle's measured heat, which includes the film's condensation: 72% for Al₂O₃. These checks, and any counts of repeated searches, are from calculations in our DFT code, another code. On our DFT code's structures for 81 cases, VASP's barriers and energies differed from that code's by a mean 0.016 eV in r²SCAN+rVV10 (1.4% of their mean size), by 0.009 eV or less in HSE06-D3(BJ) and RPBE (under 1%), and by 0.031 eV in rev-vdW-DF2 (3%). In the 38 quickest of 64 cases that were repeated whole, r²SCAN+rVV10's values differed by a median 0.013 eV (1%). But three of those searches ended with another path or site, and had values up to fourfold, or 1.5 eV, apart. RPBE has no dispersion term, so can put a state that dispersion binds, as it does a large adsorbed molecule, far too high. The methods' agreement is therefore also counted without it. A value “on a cluster” is a hybrid's on the slab, corrected to the named method on a cluster that is cut from it, and so isn't independent of that hybrid's."}], "members": [{"member": "Si(100)-(2×1), with one H on each dimer atom", "note": "Its own record lists a doubt.", "r²SCAN+rVV10": 1.23, "HSE06-D3(BJ)": 1.29, "rev-vdW-DF2": 1.18, "RPBE": 1.76, "ωB97M-V on a cluster": 1.58}, {"member": "amorphous InGaZnO₄ with 6.9 OH per nm²", "note": "It lies at whichever site of one amorphous patch its own search chose, so a difference from another member can be that of their sites.", "r²SCAN+rVV10": 0.7, "HSE06-D3(BJ)": 0.91, "rev-vdW-DF2": 0.6, "RPBE": 0.79}, {"member": "hydroxylated α-Al₂O₃(0001), with 15.3 bridging OH per nm²", "r²SCAN+rVV10": 0.99, "HSE06-D3(BJ)": 1.1, "rev-vdW-DF2": 0.99, "RPBE": 1.87}, {"member": "α-cristobalite SiO₂(101) with 4.9 single silanols per nm²", "note": "Its own record lists a doubt.", "r²SCAN+rVV10": 0.65, "HSE06-D3(BJ)": 0.74, "rev-vdW-DF2": 0.55, "RPBE": 0.96, "ωB97M-V on a cluster": 0.85}], "agreement": {"margin": 0.03, "all methods but RPBE and ωB97M-V on a cluster": {"on_each_member's_sign": {"agree": 4, "disagree": 0}, "on_each_pair's_order": {"agree": 6, "disagree": 0}}, "all methods": {"on_each_member's_sign": {"agree": 4, "disagree": 0}, "on_each_pair's_order": {"agree": 4, "disagree": 2}}, "HSE06-D3(BJ) against r²SCAN+rVV10": {"on_each_member's_sign": {"agree": 4, "disagree": 0}, "on_each_pair's_order": {"agree": 6, "disagree": 0}, "mean_difference": 0.118, "mean_absolute_difference_as_percent_of_the_mean_size": 13.2, "mean_absolute_difference_in_changes_between_members_as_percent_of_their_mean_size": 23.2}, "rev-vdW-DF2 against r²SCAN+rVV10": {"on_each_member's_sign": {"agree": 4, "disagree": 0}, "on_each_pair's_order": {"agree": 6, "disagree": 0}, "mean_difference": -0.0625, "mean_absolute_difference_as_percent_of_the_mean_size": 7.0, "mean_absolute_difference_in_changes_between_members_as_percent_of_their_mean_size": 17.2}, "RPBE against r²SCAN+rVV10": {"on_each_member's_sign": {"agree": 4, "disagree": 0}, "on_each_pair's_order": {"agree": 4, "disagree": 2}, "mean_difference": 0.453, "mean_absolute_difference_as_percent_of_the_mean_size": 50.7, "mean_absolute_difference_in_changes_between_members_as_percent_of_their_mean_size": 127.6}, "ωB97M-V on a cluster against r²SCAN+rVV10": {"on_each_member's_sign": {"agree": 2, "disagree": 0}, "on_each_pair's_order": {"agree": 1, "disagree": 0}, "mean_difference": 0.275, "mean_absolute_difference_as_percent_of_the_mean_size": 29.3, "mean_absolute_difference_in_changes_between_members_as_percent_of_their_mean_size": 25.9}}}, {"quantity": "the saddle's energy from the gas, in eV", "methods_and_checks": [{"for": ["Si(100)-(2×1), with one H on each dimer atom"], "about": "Plane-wave PAW DFT on slabs in VASP 6.6.1, with no zero-point terms. A learned potential proposed the structures, r²SCAN+rVV10 converged them, and any other method is a single point on those. This sort of step hasn't been checked against measurements. Where 17 of our saddles' energies from the gas were set against experiments, mostly for small molecules on silicon and metals, r²SCAN+rVV10 was off by 0.38 eV on average (70% of their mean size), and too low in 16. On the same structures the error was 0.30 eV (55%) in rev-vdW-DF2, 0.28 eV (51%) in RPBE. These checks, and any counts of repeated searches, are from calculations in our DFT code, another code. On our DFT code's structures for 81 cases, VASP's barriers and energies differed from that code's by a mean 0.016 eV in r²SCAN+rVV10 (1.4% of their mean size), by 0.009 eV or less in HSE06-D3(BJ) and RPBE (under 1%), and by 0.031 eV in rev-vdW-DF2 (3%). In the 38 quickest of 64 cases that were repeated whole, r²SCAN+rVV10's values differed by a median 0.013 eV (1%). But three of those searches ended with another path or site, and had values up to fourfold, or 1.5 eV, apart. RPBE has no dispersion term, so can put a state that dispersion binds, as it does a large adsorbed molecule, far too high. The methods' agreement is therefore also counted without it. A value “on a cluster” is a hybrid's on the slab, corrected to the named method on a cluster that is cut from it, and so isn't independent of that hybrid's."}, {"for": ["amorphous InGaZnO₄ with 6.9 OH per nm²", "hydroxylated α-Al₂O₃(0001), with 15.3 bridging OH per nm²"], "about": "Plane-wave PAW DFT on slabs in VASP 6.6.1, with no zero-point terms. A learned potential proposed the structures, r²SCAN+rVV10 converged them, and any other method is a single point on those. This sort of step missed our check against measurements. Against 4 measured apparent activation energies, of silanes with silica's OH and of water with Al–CH₃, with zero-point terms added, r²SCAN+rVV10 was off by 0.27 eV on average (31% of their mean size), and too low in 2. On the same structures the error was 0.26 eV (30%) in HSE06-D3(BJ), 0.28 eV (33%) in rev-vdW-DF2, 0.48 eV (56%) in RPBE. Of 5 differences over 0.3 eV between those cases, r²SCAN+rVV10 had the right sign in 3, and was off by 0.45 eV (55%) on average. One reference was measured in supercritical CO₂, and one is our slope through two measured rates. No barrier of a metal precursor, or on a nitride, was checked. As a rough test of energies, one molecule's ligand exchanges in r²SCAN+rVV10 released this share of a whole cycle's measured heat, which includes the film's condensation: 72% for Al₂O₃. These checks, and any counts of repeated searches, are from calculations in our DFT code, another code. On our DFT code's structures for 81 cases, VASP's barriers and energies differed from that code's by a mean 0.016 eV in r²SCAN+rVV10 (1.4% of their mean size), by 0.009 eV or less in HSE06-D3(BJ) and RPBE (under 1%), and by 0.031 eV in rev-vdW-DF2 (3%). In the 38 quickest of 64 cases that were repeated whole, r²SCAN+rVV10's values differed by a median 0.013 eV (1%). But three of those searches ended with another path or site, and had values up to fourfold, or 1.5 eV, apart. RPBE has no dispersion term, so can put a state that dispersion binds, as it does a large adsorbed molecule, far too high. The methods' agreement is therefore also counted without it."}, {"for": ["α-cristobalite SiO₂(101) with 4.9 single silanols per nm²"], "about": "Plane-wave PAW DFT on slabs in VASP 6.6.1, with no zero-point terms. A learned potential proposed the structures, r²SCAN+rVV10 converged them, and any other method is a single point on those. This sort of step missed our check against measurements. Against 4 measured apparent activation energies, of silanes with silica's OH and of water with Al–CH₃, with zero-point terms added, r²SCAN+rVV10 was off by 0.27 eV on average (31% of their mean size), and too low in 2. On the same structures the error was 0.26 eV (30%) in HSE06-D3(BJ), 0.28 eV (33%) in rev-vdW-DF2, 0.48 eV (56%) in RPBE. Of 5 differences over 0.3 eV between those cases, r²SCAN+rVV10 had the right sign in 3, and was off by 0.45 eV (55%) on average. One reference was measured in supercritical CO₂, and one is our slope through two measured rates. No barrier of a metal precursor, or on a nitride, was checked. As a rough test of energies, one molecule's ligand exchanges in r²SCAN+rVV10 released this share of a whole cycle's measured heat, which includes the film's condensation: 72% for Al₂O₃. These checks, and any counts of repeated searches, are from calculations in our DFT code, another code. On our DFT code's structures for 81 cases, VASP's barriers and energies differed from that code's by a mean 0.016 eV in r²SCAN+rVV10 (1.4% of their mean size), by 0.009 eV or less in HSE06-D3(BJ) and RPBE (under 1%), and by 0.031 eV in rev-vdW-DF2 (3%). In the 38 quickest of 64 cases that were repeated whole, r²SCAN+rVV10's values differed by a median 0.013 eV (1%). But three of those searches ended with another path or site, and had values up to fourfold, or 1.5 eV, apart. RPBE has no dispersion term, so can put a state that dispersion binds, as it does a large adsorbed molecule, far too high. The methods' agreement is therefore also counted without it. A value “on a cluster” is a hybrid's on the slab, corrected to the named method on a cluster that is cut from it, and so isn't independent of that hybrid's."}], "members": [{"member": "Si(100)-(2×1), with one H on each dimer atom", "note": "Its own record lists a doubt.", "r²SCAN+rVV10": 0.68, "HSE06-D3(BJ)": 0.61, "rev-vdW-DF2": 0.63, "RPBE": 1.76, "ωB97M-V on a cluster": 0.95}, {"member": "amorphous InGaZnO₄ with 6.9 OH per nm²", "note": "It lies at whichever site of one amorphous patch its own search chose, so a difference from another member can be that of their sites.", "r²SCAN+rVV10": -0.55, "HSE06-D3(BJ)": -0.48, "rev-vdW-DF2": -0.41, "RPBE": 0.79}, {"member": "hydroxylated α-Al₂O₃(0001), with 15.3 bridging OH per nm²", "r²SCAN+rVV10": -0.09, "HSE06-D3(BJ)": -0.13, "rev-vdW-DF2": 0.07, "RPBE": 1.87}, {"member": "α-cristobalite SiO₂(101) with 4.9 single silanols per nm²", "note": "Its own record lists a doubt.", "r²SCAN+rVV10": -0.19, "HSE06-D3(BJ)": -0.16, "rev-vdW-DF2": -0.15, "RPBE": 0.96, "ωB97M-V on a cluster": -0.03}], "agreement": {"margin": 0.03, "all methods but RPBE and ωB97M-V on a cluster": {"on_each_member's_sign": {"agree": 3, "disagree": 1}, "on_each_pair's_order": {"agree": 5, "disagree": 0, "too_close_to_tell": 1}}, "all methods": {"on_each_member's_sign": {"agree": 1, "disagree": 3}, "on_each_pair's_order": {"agree": 4, "disagree": 1, "too_close_to_tell": 1}}, "HSE06-D3(BJ) against r²SCAN+rVV10": {"on_each_member's_sign": {"agree": 4, "disagree": 0}, "on_each_pair's_order": {"agree": 5, "disagree": 0, "too_close_to_tell": 1}, "mean_difference": -0.0025, "mean_absolute_difference_as_percent_of_the_mean_size": 13.9, "mean_absolute_difference_in_changes_between_members_as_percent_of_their_mean_size": 12.9}, "rev-vdW-DF2 against r²SCAN+rVV10": {"on_each_member's_sign": {"agree": 3, "disagree": 1}, "on_each_pair's_order": {"agree": 6, "disagree": 0}, "mean_difference": 0.0725, "mean_absolute_difference_as_percent_of_the_mean_size": 25.8, "mean_absolute_difference_in_changes_between_members_as_percent_of_their_mean_size": 19.3}, "RPBE against r²SCAN+rVV10": {"on_each_member's_sign": {"agree": 1, "disagree": 3}, "on_each_pair's_order": {"agree": 5, "disagree": 1}, "mean_difference": 1.38, "mean_absolute_difference_as_percent_of_the_mean_size": 366.2, "mean_absolute_difference_in_changes_between_members_as_percent_of_their_mean_size": 74.7}, "ωB97M-V on a cluster against r²SCAN+rVV10": {"on_each_member's_sign": {"agree": 1, "disagree": 0, "too_close_to_tell": 1}, "on_each_pair's_order": {"agree": 1, "disagree": 0}, "mean_difference": 0.215, "mean_absolute_difference_as_percent_of_the_mean_size": 49.4, "mean_absolute_difference_in_changes_between_members_as_percent_of_their_mean_size": 12.6}}}, {"quantity": "the adsorption energy, in eV", "methods_and_checks": [{"for": ["Si(100)-(2×1), with one H on each dimer atom"], "about": "Plane-wave PAW DFT on slabs in VASP 6.6.1, with no zero-point terms. A learned potential proposed the structures, r²SCAN+rVV10 converged them, and any other method is a single point on those. This sort of step hasn't been checked against measurements. Where 17 of our saddles' energies from the gas were set against experiments, mostly for small molecules on silicon and metals, r²SCAN+rVV10 was off by 0.38 eV on average (70% of their mean size), and too low in 16. On the same structures the error was 0.30 eV (55%) in rev-vdW-DF2, 0.28 eV (51%) in RPBE. These checks, and any counts of repeated searches, are from calculations in our DFT code, another code. On our DFT code's structures for 81 cases, VASP's barriers and energies differed from that code's by a mean 0.016 eV in r²SCAN+rVV10 (1.4% of their mean size), by 0.009 eV or less in HSE06-D3(BJ) and RPBE (under 1%), and by 0.031 eV in rev-vdW-DF2 (3%). In the 38 quickest of 64 cases that were repeated whole, r²SCAN+rVV10's values differed by a median 0.013 eV (1%). But three of those searches ended with another path or site, and had values up to fourfold, or 1.5 eV, apart. RPBE has no dispersion term, so can put a state that dispersion binds, as it does a large adsorbed molecule, far too high. The methods' agreement is therefore also counted without it. A value “on a cluster” is a hybrid's on the slab, corrected to the named method on a cluster that is cut from it, and so isn't independent of that hybrid's."}, {"for": ["amorphous InGaZnO₄ with 6.9 OH per nm²", "hydroxylated α-Al₂O₃(0001), with 15.3 bridging OH per nm²"], "about": "Plane-wave PAW DFT on slabs in VASP 6.6.1, with no zero-point terms. A learned potential proposed the structures, r²SCAN+rVV10 converged them, and any other method is a single point on those. This sort of step missed our check against measurements. Against 4 measured apparent activation energies, of silanes with silica's OH and of water with Al–CH₃, with zero-point terms added, r²SCAN+rVV10 was off by 0.27 eV on average (31% of their mean size), and too low in 2. On the same structures the error was 0.26 eV (30%) in HSE06-D3(BJ), 0.28 eV (33%) in rev-vdW-DF2, 0.48 eV (56%) in RPBE. Of 5 differences over 0.3 eV between those cases, r²SCAN+rVV10 had the right sign in 3, and was off by 0.45 eV (55%) on average. One reference was measured in supercritical CO₂, and one is our slope through two measured rates. No barrier of a metal precursor, or on a nitride, was checked. As a rough test of energies, one molecule's ligand exchanges in r²SCAN+rVV10 released this share of a whole cycle's measured heat, which includes the film's condensation: 72% for Al₂O₃. These checks, and any counts of repeated searches, are from calculations in our DFT code, another code. On our DFT code's structures for 81 cases, VASP's barriers and energies differed from that code's by a mean 0.016 eV in r²SCAN+rVV10 (1.4% of their mean size), by 0.009 eV or less in HSE06-D3(BJ) and RPBE (under 1%), and by 0.031 eV in rev-vdW-DF2 (3%). In the 38 quickest of 64 cases that were repeated whole, r²SCAN+rVV10's values differed by a median 0.013 eV (1%). But three of those searches ended with another path or site, and had values up to fourfold, or 1.5 eV, apart. RPBE has no dispersion term, so can put a state that dispersion binds, as it does a large adsorbed molecule, far too high. The methods' agreement is therefore also counted without it."}, {"for": ["α-cristobalite SiO₂(101) with 4.9 single silanols per nm²"], "about": "Plane-wave PAW DFT on slabs in VASP 6.6.1, with no zero-point terms. A learned potential proposed the structures, r²SCAN+rVV10 converged them, and any other method is a single point on those. This sort of step missed our check against measurements. Against 4 measured apparent activation energies, of silanes with silica's OH and of water with Al–CH₃, with zero-point terms added, r²SCAN+rVV10 was off by 0.27 eV on average (31% of their mean size), and too low in 2. On the same structures the error was 0.26 eV (30%) in HSE06-D3(BJ), 0.28 eV (33%) in rev-vdW-DF2, 0.48 eV (56%) in RPBE. Of 5 differences over 0.3 eV between those cases, r²SCAN+rVV10 had the right sign in 3, and was off by 0.45 eV (55%) on average. One reference was measured in supercritical CO₂, and one is our slope through two measured rates. No barrier of a metal precursor, or on a nitride, was checked. As a rough test of energies, one molecule's ligand exchanges in r²SCAN+rVV10 released this share of a whole cycle's measured heat, which includes the film's condensation: 72% for Al₂O₃. These checks, and any counts of repeated searches, are from calculations in our DFT code, another code. On our DFT code's structures for 81 cases, VASP's barriers and energies differed from that code's by a mean 0.016 eV in r²SCAN+rVV10 (1.4% of their mean size), by 0.009 eV or less in HSE06-D3(BJ) and RPBE (under 1%), and by 0.031 eV in rev-vdW-DF2 (3%). In the 38 quickest of 64 cases that were repeated whole, r²SCAN+rVV10's values differed by a median 0.013 eV (1%). But three of those searches ended with another path or site, and had values up to fourfold, or 1.5 eV, apart. RPBE has no dispersion term, so can put a state that dispersion binds, as it does a large adsorbed molecule, far too high. The methods' agreement is therefore also counted without it. A value “on a cluster” is a hybrid's on the slab, corrected to the named method on a cluster that is cut from it, and so isn't independent of that hybrid's."}], "members": [{"member": "Si(100)-(2×1), with one H on each dimer atom", "note": "Its own record lists a doubt.", "r²SCAN+rVV10": -0.55, "HSE06-D3(BJ)": -0.68, "rev-vdW-DF2": -0.54, "RPBE": 0.41, "ωB97M-V on a cluster": -0.64}, {"member": "amorphous InGaZnO₄ with 6.9 OH per nm²", "note": "In its adsorbed state a bond of the surface's own has already changed. It lies at whichever site of one amorphous patch its own search chose, so a difference from another member can be that of their sites.", "r²SCAN+rVV10": -1.25, "HSE06-D3(BJ)": -1.38, "rev-vdW-DF2": -1.01, "RPBE": 0.27}, {"member": "hydroxylated α-Al₂O₃(0001), with 15.3 bridging OH per nm²", "r²SCAN+rVV10": -1.09, "HSE06-D3(BJ)": -1.24, "rev-vdW-DF2": -0.93, "RPBE": 0.64}, {"member": "α-cristobalite SiO₂(101) with 4.9 single silanols per nm²", "note": "Its own record lists a doubt.", "r²SCAN+rVV10": -0.85, "HSE06-D3(BJ)": -0.9, "rev-vdW-DF2": -0.69, "RPBE": 0.21, "ωB97M-V on a cluster": -0.88}], "agreement": {"margin": 0.03, "all methods but RPBE and ωB97M-V on a cluster": {"on_each_member's_sign": {"agree": 4, "disagree": 0}, "on_each_pair's_order": {"agree": 6, "disagree": 0}}, "all methods": {"on_each_member's_sign": {"agree": 0, "disagree": 4}, "on_each_pair's_order": {"agree": 3, "disagree": 3}}, "HSE06-D3(BJ) against r²SCAN+rVV10": {"on_each_member's_sign": {"agree": 4, "disagree": 0}, "on_each_pair's_order": {"agree": 6, "disagree": 0}, "mean_difference": -0.115, "mean_absolute_difference_as_percent_of_the_mean_size": 12.3, "mean_absolute_difference_in_changes_between_members_as_percent_of_their_mean_size": 12.8}, "rev-vdW-DF2 against r²SCAN+rVV10": {"on_each_member's_sign": {"agree": 4, "disagree": 0}, "on_each_pair's_order": {"agree": 6, "disagree": 0}, "mean_difference": 0.143, "mean_absolute_difference_as_percent_of_the_mean_size": 15.2, "mean_absolute_difference_in_changes_between_members_as_percent_of_their_mean_size": 29.5}, "RPBE against r²SCAN+rVV10": {"on_each_member's_sign": {"agree": 0, "disagree": 4}, "on_each_pair's_order": {"agree": 3, "disagree": 3}, "mean_difference": 1.32, "mean_absolute_difference_as_percent_of_the_mean_size": 140.9, "mean_absolute_difference_in_changes_between_members_as_percent_of_their_mean_size": 118.4}, "ωB97M-V on a cluster against r²SCAN+rVV10": {"on_each_member's_sign": {"agree": 2, "disagree": 0}, "on_each_pair's_order": {"agree": 1, "disagree": 0}, "mean_difference": -0.06, "mean_absolute_difference_as_percent_of_the_mean_size": 8.6, "mean_absolute_difference_in_changes_between_members_as_percent_of_their_mean_size": 20.0}}}, {"quantity": "the reaction energy, in eV", "methods_and_checks": [{"for": ["Si(100)-(2×1), with one H on each dimer atom"], "about": "Plane-wave PAW DFT on slabs in VASP 6.6.1, with no zero-point terms. A learned potential proposed the structures, r²SCAN+rVV10 converged them, and any other method is a single point on those. This sort of step hasn't been checked against measurements. Where 17 of our saddles' energies from the gas were set against experiments, mostly for small molecules on silicon and metals, r²SCAN+rVV10 was off by 0.38 eV on average (70% of their mean size), and too low in 16. On the same structures the error was 0.30 eV (55%) in rev-vdW-DF2, 0.28 eV (51%) in RPBE. These checks, and any counts of repeated searches, are from calculations in our DFT code, another code. On our DFT code's structures for 81 cases, VASP's barriers and energies differed from that code's by a mean 0.016 eV in r²SCAN+rVV10 (1.4% of their mean size), by 0.009 eV or less in HSE06-D3(BJ) and RPBE (under 1%), and by 0.031 eV in rev-vdW-DF2 (3%). In the 38 quickest of 64 cases that were repeated whole, r²SCAN+rVV10's values differed by a median 0.013 eV (1%). But three of those searches ended with another path or site, and had values up to fourfold, or 1.5 eV, apart. RPBE has no dispersion term, so can put a state that dispersion binds, as it does a large adsorbed molecule, far too high. The methods' agreement is therefore also counted without it. A value “on a cluster” is a hybrid's on the slab, corrected to the named method on a cluster that is cut from it, and so isn't independent of that hybrid's."}, {"for": ["amorphous InGaZnO₄ with 6.9 OH per nm²", "hydroxylated α-Al₂O₃(0001), with 15.3 bridging OH per nm²"], "about": "Plane-wave PAW DFT on slabs in VASP 6.6.1, with no zero-point terms. A learned potential proposed the structures, r²SCAN+rVV10 converged them, and any other method is a single point on those. This sort of step missed our check against measurements. Against 4 measured apparent activation energies, of silanes with silica's OH and of water with Al–CH₃, with zero-point terms added, r²SCAN+rVV10 was off by 0.27 eV on average (31% of their mean size), and too low in 2. On the same structures the error was 0.26 eV (30%) in HSE06-D3(BJ), 0.28 eV (33%) in rev-vdW-DF2, 0.48 eV (56%) in RPBE. Of 5 differences over 0.3 eV between those cases, r²SCAN+rVV10 had the right sign in 3, and was off by 0.45 eV (55%) on average. One reference was measured in supercritical CO₂, and one is our slope through two measured rates. No barrier of a metal precursor, or on a nitride, was checked. As a rough test of energies, one molecule's ligand exchanges in r²SCAN+rVV10 released this share of a whole cycle's measured heat, which includes the film's condensation: 72% for Al₂O₃. These checks, and any counts of repeated searches, are from calculations in our DFT code, another code. On our DFT code's structures for 81 cases, VASP's barriers and energies differed from that code's by a mean 0.016 eV in r²SCAN+rVV10 (1.4% of their mean size), by 0.009 eV or less in HSE06-D3(BJ) and RPBE (under 1%), and by 0.031 eV in rev-vdW-DF2 (3%). In the 38 quickest of 64 cases that were repeated whole, r²SCAN+rVV10's values differed by a median 0.013 eV (1%). But three of those searches ended with another path or site, and had values up to fourfold, or 1.5 eV, apart. RPBE has no dispersion term, so can put a state that dispersion binds, as it does a large adsorbed molecule, far too high. The methods' agreement is therefore also counted without it."}, {"for": ["α-cristobalite SiO₂(101) with 4.9 single silanols per nm²"], "about": "Plane-wave PAW DFT on slabs in VASP 6.6.1, with no zero-point terms. A learned potential proposed the structures, r²SCAN+rVV10 converged them, and any other method is a single point on those. This sort of step missed our check against measurements. Against 4 measured apparent activation energies, of silanes with silica's OH and of water with Al–CH₃, with zero-point terms added, r²SCAN+rVV10 was off by 0.27 eV on average (31% of their mean size), and too low in 2. On the same structures the error was 0.26 eV (30%) in HSE06-D3(BJ), 0.28 eV (33%) in rev-vdW-DF2, 0.48 eV (56%) in RPBE. Of 5 differences over 0.3 eV between those cases, r²SCAN+rVV10 had the right sign in 3, and was off by 0.45 eV (55%) on average. One reference was measured in supercritical CO₂, and one is our slope through two measured rates. No barrier of a metal precursor, or on a nitride, was checked. As a rough test of energies, one molecule's ligand exchanges in r²SCAN+rVV10 released this share of a whole cycle's measured heat, which includes the film's condensation: 72% for Al₂O₃. These checks, and any counts of repeated searches, are from calculations in our DFT code, another code. On our DFT code's structures for 81 cases, VASP's barriers and energies differed from that code's by a mean 0.016 eV in r²SCAN+rVV10 (1.4% of their mean size), by 0.009 eV or less in HSE06-D3(BJ) and RPBE (under 1%), and by 0.031 eV in rev-vdW-DF2 (3%). In the 38 quickest of 64 cases that were repeated whole, r²SCAN+rVV10's values differed by a median 0.013 eV (1%). But three of those searches ended with another path or site, and had values up to fourfold, or 1.5 eV, apart. RPBE has no dispersion term, so can put a state that dispersion binds, as it does a large adsorbed molecule, far too high. The methods' agreement is therefore also counted without it. A value “on a cluster” is a hybrid's on the slab, corrected to the named method on a cluster that is cut from it, and so isn't independent of that hybrid's."}], "members": [{"member": "Si(100)-(2×1), with one H on each dimer atom", "note": "Its own record lists a doubt.", "r²SCAN+rVV10": -1.48, "HSE06-D3(BJ)": -1.68, "rev-vdW-DF2": -1.49, "RPBE": -0.77}, {"member": "amorphous InGaZnO₄ with 6.9 OH per nm²", "note": "It lies at whichever site of one amorphous patch its own search chose, so a difference from another member can be that of their sites.", "r²SCAN+rVV10": -2.08, "HSE06-D3(BJ)": -2.03, "rev-vdW-DF2": -1.92, "RPBE": -1.15}, {"member": "hydroxylated α-Al₂O₃(0001), with 15.3 bridging OH per nm²", "r²SCAN+rVV10": -1.41, "HSE06-D3(BJ)": -1.46, "rev-vdW-DF2": -1.23, "RPBE": -0.02}, {"member": "α-cristobalite SiO₂(101) with 4.9 single silanols per nm²", "note": "Its own record lists a doubt. In RPBE another of its products lies lower.", "r²SCAN+rVV10": -2.04, "HSE06-D3(BJ)": -1.99, "rev-vdW-DF2": -1.94, "RPBE": -1.02}], "agreement": {"margin": 0.03, "all methods but RPBE": {"on_each_member's_sign": {"agree": 4, "disagree": 0}, "on_each_pair's_order": {"agree": 5, "disagree": 0, "too_close_to_tell": 1}}, "all methods": {"on_each_member's_sign": {"agree": 3, "disagree": 0, "too_close_to_tell": 1}, "on_each_pair's_order": {"agree": 5, "disagree": 0, "too_close_to_tell": 1}}, "HSE06-D3(BJ) against r²SCAN+rVV10": {"on_each_member's_sign": {"agree": 4, "disagree": 0}, "on_each_pair's_order": {"agree": 6, "disagree": 0}, "mean_difference": -0.0375, "mean_absolute_difference_as_percent_of_the_mean_size": 5.0, "mean_absolute_difference_in_changes_between_members_as_percent_of_their_mean_size": 33.1}, "rev-vdW-DF2 against r²SCAN+rVV10": {"on_each_member's_sign": {"agree": 4, "disagree": 0}, "on_each_pair's_order": {"agree": 5, "disagree": 0, "too_close_to_tell": 1}, "mean_difference": 0.108, "mean_absolute_difference_as_percent_of_the_mean_size": 6.4, "mean_absolute_difference_in_changes_between_members_as_percent_of_their_mean_size": 24.5}, "RPBE against r²SCAN+rVV10": {"on_each_member's_sign": {"agree": 3, "disagree": 0, "too_close_to_tell": 1}, "on_each_pair's_order": {"agree": 6, "disagree": 0}, "mean_difference": 1.01, "mean_absolute_difference_as_percent_of_the_mean_size": 57.8, "mean_absolute_difference_in_changes_between_members_as_percent_of_their_mean_size": 82.9}}}]}